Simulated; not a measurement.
{"film": "amorphous In–Ga oxide (In:Ga = 1:5)", "defect": "an oxygen vacancy", "method": "Plane-wave PAW DFT in VASP 6.6.1, with the potentials In_d, Ga_d_GW, Zn, O and H, at 450 eV, in a periodic amorphous cell of about 72 metal atoms, made self-consistent at the one k-point (¼, ¼, ¼). Each run begins with a rough one in PBEsol, which in a charged cell gives a BRMIX warning, as it starts from neutral atoms. Every run is a single point at a structure that r²SCAN relaxed in our DFT code, in a cell that a learned potential had quenched. A defect's structure is a minimum from a search about one site. It needn't be the lowest there, nor its charge the stable one. The cell has one defect for about 100 O, and a uniform background cancels any charge. Its O are matched to the perfect film's by the least movement, which also names any vacant site, and a distance from the defect is from the nearest of that site and its H. r²SCAN and LAK are meta-GGAs, and HSE06 is a screened hybrid. A shift is a core electron's binding energy, as XPS sees it, less its element's mean in the perfect cell. An initial-state shift has no hole, and is that of the depth of r²SCAN's 1s level, for the metals too. A shift with the hole comes from the cost in total energy of taking an electron from one atom's O 1s, In 3d, Ga 2p or Zn 2p shell and out of the cell, while the valence electrons relax, without spin, and the atoms and the other core electrons are held. That cost less the 1s level's depth is set against its mean over eight O, or two atoms of that metal, drawn at random from the perfect cell, and the difference is added to the initial-state shift. A defect's cell is aligned with the perfect one on the levels of the half of the atoms that lie furthest from the defect. The atoms described are any hydroxyl's O, the nearest metal to any H on metal and, where electrons are trapped, the nearby metal or pair of metals whose spheres gain most s electrons in r²SCAN. Beside an H, those must also match the metals that hold the electrons in our DFT code. If that leaves no O or no metal, the most changed one is added, which is that within 4 Å whose 1s level the defect moves most, up or down. In, Ga and Zn count as bonded to O within 2.65, 2.35 and 2.5 Å, and to H within 2.45, 2.2 and 2.25, and H to O within 1.3.", "film's_making": "The film is modelled by 8 cubic, periodic and stoichiometric cells of 180 atoms, with no surface and no hydrogen of their own. A learned potential cooled each from a melt, at 10 K/ps from 1,900 to 700 K, at no pressure. r²SCAN relaxed the cells to zero pressure, though a cube keeps a shear stress of about 1 GPa, and aged them: it put a vacancy (neutral, and +2) or a proton at each O, or a hydride beside each metal atom, relaxed, undid that and relaxed again, and kept any form that was over 0.04 eV lower with no O–O or metal–metal bond. A wider search can still find lower ones. A sputtered or ALD film isn't made so, and its structure may differ.", "known_errors": "An initial-state shift can have the wrong sign beside a defect: in our first 450 or so defects, r²SCAN's hole added 0.4 to 1.0 eV at a hydroxyl, and took 0.3 to 1.0 eV from a metal with trapped electrons, 0.2 ± 0.1 from a hydride's metal and 0.1 ± 0.2 from an O beside a vacancy. Beside a charged defect that was alone, with no free carriers, the shifts would be roughly 0.2 eV higher for each positive charge and lower for each negative one, which can be 100% of them, and that isn't added. The few drawn atoms leave the zero of the shifts with a hole unsure by about 0.04 eV, or 8% of a shift of 0.5 eV. In five defects' cells, a cutoff of 600 eV or four k-points moved r²SCAN's shifts by at most 0.01 eV, or 2% of their mean size. Between gases, such shifts were within about 5% of those of PySCF with all electrons, though each metal had only two or three gases. No larger cell was tried, and no second code has repeated a film.", "lab_check": "Against hydroxyls' measured O 1s shifts in eight crystalline hydroxides and oxyhydroxides, r²SCAN's were 14% (0.16 eV) off on average, mostly too small, which passes our bar of 25%. LAK's and HSE06's were 12% off. In amorphous InGaZnO₄, ZnGa₂O₄ and ZnAl₂O₄, seven separations of O 1s from a metal's line, less the same in that metal's own oxide, were 92% (0.23 eV) off in r²SCAN, which misses that bar, though the sources themselves scatter by 0.1 to 0.3 eV. The shifts of metal–metal bonds in GaSe and InSe had the right sign and were 33% too small, but are too few for a test. No shift at a vacancy or a hydride was checked.", "series": "XPS shifts: oxygen vacancies in amorphous In–Ga oxide (In:Ga = 1:5)", "cell": {"name": "cell 7, site 80", "atoms_with_no_defect": "In12 Ga60 O108", "side_Å": 12.94, "film's_density_g/cm³": 5.5}, "charge": "+2", "metals_about_the_vacant_site_in_the_perfect_film": "InGa2", "atoms_within_4_Å_of_the_defect_or_described_below,_by_their_numbers_in_this_cell,_xyz_in_Å": "the vacant site: 0.00 0.00 0.00; Ga 34: 1.26 0.37 1.76; O 144: 1.87 -1.15 1.04; O 127: 1.24 1.94 0.80; O 80: -0.38 0.22 -2.39; Ga 17: 1.10 -0.81 -2.02; O 112: -0.29 0.14 2.72; Ga 45: -0.06 2.78 -0.40; Ga 48: 0.67 -2.63 0.80; O 171: 1.13 -2.38 -1.11; In 3: -2.10 0.62 1.84; O 135: -1.56 2.33 0.87; O 133: 2.67 -0.04 -1.27; O 72: -1.18 -2.83 0.35; O 78: 1.35 2.50 -1.67; Ga 63: 2.75 1.75 -0.69; O 167: 0.06 -2.48 2.62; O 136: -1.10 2.90 -1.98; Ga 69: -2.17 0.11 -3.00; Ga 30: 3.45 -1.37 -0.05; O 109: -3.14 -1.09 1.90; O 150: -3.19 1.21 -1.91; Ga 23: -0.28 2.00 -3.43", "about_this_form": ["A wider search in r²SCAN has since found a lower form at this site and charge."], "atoms": [{"line": "O 1s of atom 112", "is": "the most changed O within 4 Å", "neighbours_(and_how_many_O_each_metal_has)": "Ga at 1.83 Å (4 O), Ga at 1.95 Å (5 O), In at 2.07 Å (4 O)", "from_the_defect_Å": 2.74, "in_the_perfect_film": "Ga at 1.88 Å (5 O), Ga at 1.91 Å (5 O), In at 2.14 Å (4 O)", "moved_from_there_Å": 0.13, "initial-state_shift_in_r²SCAN_eV": 0.48, "of_which_the_change_from_the_perfect_film_eV": 0.83, "shift_with_the_hole_eV": {"r²SCAN": 0.43, "LAK": 0.45, "HSE06": 0.45}}, {"line": "Ga 2p of atom 34", "is": "the most changed metal within 4 Å", "neighbours": "O at 1.79, 1.83, 1.84 and 1.86 Å; nearest metal Ga at 2.71 Å", "from_the_defect_Å": 2.2, "in_the_perfect_film": "O at 1.84, 1.88, 1.90, 1.99 and 1.99 Å; nearest metal Ga at 2.80 Å", "moved_from_there_Å": 0.22, "initial-state_shift_in_r²SCAN_eV": 0.12, "of_which_the_change_from_the_perfect_film_eV": 0.61, "shift_with_the_hole_eV": {"r²SCAN": 0.12, "LAK": 0.09, "HSE06": 0.1}}], "other_atoms_within_4_Å": {"columns": "the atom (and its neighbours), its distance from the defect in Å, its initial-state shift in r²SCAN, and the change in that from the perfect film, in eV", "rows": ["O 144 (Ga3) 2.43 0.07 0.63", "O 127 (Ga4) 2.43 0.55 0.52", "O 80 (Ga3) 2.43 0.21 0.62", "Ga 17 (4 O, was 5 O) 2.44 0.02 0.40", "Ga 45 (5 O) 2.81 0.08 0.15", "Ga 48 (5 O) 2.83 -0.36 0.15", "O 171 (InGa2) 2.86 -0.52 0.34", "In 3 (4 O) 2.86 0.66 0.45", "O 135 (InGa2) 2.94 0.64 0.35", "O 133 (Ga3) 2.96 0.13 0.34", "O 72 (InGa2) 3.09 -0.50 0.21", "O 78 (Ga3) 3.30 -0.69 0.06", "Ga 63 (5 O) 3.33 -0.35 0.15", "O 167 (InGa3) 3.60 -0.29 0.06", "O 136 (Ga3) 3.68 -0.14 0.14", "Ga 69 (4 O) 3.71 0.24 0.16", "Ga 30 (5 O) 3.71 -0.01 0.38", "O 109 (In2Ga) 3.83 0.25 0.11", "O 150 (Ga3) 3.91 -0.15 -0.03", "Ga 23 (5 O) 3.98 0.02 0.16"]}, "initial-state_shifts_in_r²SCAN_of_the_cell's_107_O": {"mean_change_from_the_perfect_film_of_the_13_within_4_Å_eV": 0.32, "greatest_eV": {"here": 1.11, "at_the_same_sites_in_the_perfect_film": 1.1}, "number_over_+0.8_eV": {"here": 4, "at_the_same_sites_in_the_perfect_film": 4}}, "rough_addition_to_the_shifts_beside_the_defect_if_it_were_alone,_with_no_background_or_free_carriers,_as_a_point_charge_in_the_film's_calculated_static_permittivity_eV": 0.44, "mean_seconds_for_one_hole_on_16_vCPUs,_with_the_last_two_starting_from_r²SCAN's_orbitals": {"the start in PBEsol": 232, "r²SCAN": 334, "LAK": 354, "HSE06": 2009}, "run_times": ["r²SCAN ground state, with core levels and field gradients, in VASP, 2 runs (179 to 180 atoms): 568 to 1,218 s each on 16 vCPUs (AMD EPYC, Intel Xeon).", "single points with a core hole in r²SCAN, then LAK, then HSE06, in VASP, 2 runs (179 atoms): 2,707 to 3,155 s each on 16 vCPUs (Intel Xeon).", "LAK ground state, with core levels and field gradients, in VASP (179 atoms): 1,089 s on 16 vCPUs (AMD EPYC).", "HSE06 ground state, with core levels and field gradients, in VASP (179 atoms): 3,723 s on 16 vCPUs (AMD EPYC)."]}